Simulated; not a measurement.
{"material": "amorphous Ga₆₃Zn₃₇ oxide", "family": "amorphous oxide semiconductors", "design": {"base": "Zn", "second": "Ga", "second_percent": 63, "third": null, "third_percent": 0, "fourth": null, "fourth_percent": 0}, "nominal_atomic_percent": {"Ga": 27.21, "O": 56.8, "Zn": 15.98}, "method": "One cell of this glass, which learned potentials quenched from the melt and DFT then relaxed. One cell's values scatter about the glass's. Springs kept the hot anions from pairing. So fast a quench leaves more disorder than a real glass has, and the composition may really crystallise or unmix. VASP then calculated the cells in r²SCAN+rVV10 at one k-point, without spin. A cell counts as relaxed if no force is over 0.15 eV/Å. A learned potential proposes how the ions follow a strain or a field, and directions in which it slides are pinned. That can leave one cell's modulus a fifth too high. The moduli are Voigt's averages, an upper bound. Neighbours are counted within 1.32 times the cation's usual distance to its three nearest anions, and their means are over the cations. The mean bond length averages each kind of bond's median. The formation energy is from the elements' crystals and molecules, whose runs had their own cutoff and k-meshes, with no correction. The electrons' responses are plain r²SCAN's. ε∞ is from our DFT code, by perturbation theory on a 3×3×3 mesh, with the cells as VASP had relaxed them. The ions' part of κ is VASP's, with Born charges from a finite field at one k-point. The spectrum is VASP's, of independent electrons on a 3×3×3 mesh, with the empty bands raised by HSE06's shift. Tauc's line is fitted where α is 30,000 to 200,000 per cm, and no gap is given where it ends well below the cells' lowest transitions. The index is at 633 nm, from our DFT code's ε∞, with that spectrum's dispersion.", "check_against_measurements": {"summary": "Against measurements on dense films and bulk glasses of oxides and oxynitrides, this method's mean error, and its root-mean-square error in a change, were: density 1% low and 5% (45 cases); Young's modulus 18% low and 21% (29 cases); index 1% high and 3% (34 cases); dielectric constant κ 3% low and 37% (76 cases); Tauc gap 13% low and 23% (31 cases, and 1 with no value). Over amorphous materials of all sorts, they were 1% high and 2% for 50 bond lengths, and 1% high and 13% for 53 coordination numbers. No formation energy or thermal conductivity was compared. Those cases had ε∞ from VASP's finite field at one k-point, so the index and κ with our DFT code's ε∞ haven't been compared with measurements.", "properties": {"density": {"bar": "met", "least_change_taken_as_resolved": "12%"}, "Young's modulus": {"bar": "missed, with an error in a change of 21% (23% among films), against a bar of 11% and 64% for predicting no change", "least_change_taken_as_resolved": "26%"}, "refractive index": {"bar": "missed, with an error in a change of 4.1% among films, against a bar of 3.5% and 19% for predicting no change", "least_change_taken_as_resolved": "7%"}, "dielectric constant κ": {"bar": "missed, with an error in a change of 37% (45% among films), against a bar of 15% and 90% for predicting no change", "least_change_taken_as_resolved": "57%"}, "mean bond length": {"bar": "missed, with an error in a change of 2.7% among films, against a bar of 2% and 22% for predicting no change", "least_change_taken_as_resolved": "4%"}, "mean coordination number": {"bar": "missed, with an error in a change of 13% (15% among films), against a bar of 10% and 69% for predicting no change", "least_change_taken_as_resolved": "17%"}}}, "atoms_in_the_cell": {"Ga": 28, "O": 58, "Zn": 16}, "density_g_per_cm3": 5.16, "youngs_modulus_gpa": 105.18, "mean_coordination": 4.273, "mean_bond_length_angstrom": 1.915, "formation_energy_ev_per_atom": -1.855, "static_dielectric_constant": 11.09, "refractive_index": 1.94, "bulk_modulus_gpa": 97.528, "shear_modulus_gpa": 39.833, "electronic_dielectric_constant": 3.633, "hse06_gap_between_levels_at_gamma_ev": 3.171, "failures": [], "structure_from_the_learned_potential": {"cubic_cell_side_angstrom": 10.83, "positions_angstrom": {"Ga": [[3.123, 4.464, 3.275], [1.883, 7.67, 1.476], [4.723, 6.171, 5.844], [0.798, 8.891, 10.045], [6.585, 8.228, 3.612], [7.389, 1.728, 8.735], [9.293, 4.758, 7.859], [7.329, 8.132, 6.388], [10.416, 1.644, 7.554], [10.354, 1.231, 4.07], [10.699, 5.77, 10.513], [7.123, 3.769, 5.89], [2.91, 8.153, 7.663], [1.749, 6.748, 4.779], [7.314, 9.56, 0.644], [2.864, 0.564, 7.184], [5.706, 9.829, 7.851], [2.827, 1.432, 3.909], [1.67, 4.073, 8.392], [0.659, 2.909, 1.871], [4.417, 2.155, 9.234], [3.962, 3.309, 6.212], [6.005, 3.284, 2.603], [7.958, 0.51, 6.054], [9.753, 0.869, 10.724], [7.921, 5.918, 1.714], [8.279, 6.939, 9.308], [4.961, 6.919, 9.008]], "O": [[8.351, 8.104, 4.707], [0.156, 6.557, 5.769], [6.136, 7.179, 5.302], [7.696, 9.381, 2.492], [3.057, 6.323, 1.354], [0.405, 7.447, 0.321], [8.612, 4.844, 6.138], [6.53, 6.944, 2.258], [6.728, 9.957, 6.256], [2.905, 3.195, 9.585], [0.005, 10.434, 3.249], [1.532, 5.356, 9.669], [3.741, 2.958, 4.414], [5.079, 9.296, 3.73], [2.29, 3.939, 6.677], [7.304, 4.132, 1.411], [8.807, 6.128, 0.155], [3.609, 0.597, 9.767], [6.801, 0.003, 8.89], [2.442, 3.473, 1.767], [1.155, 2.139, 3.625], [3.656, 8.139, 9.456], [1.304, 4.869, 3.965], [5.501, 9.661, 0.759], [10.371, 10.184, 9.862], [5.993, 1.492, 2.42], [0.592, 1.431, 0.597], [0.04, 4.568, 1.129], [7.675, 5.186, 8.712], [4.774, 4.56, 2.419], [5.422, 4.437, 6.3], [1.079, 7.472, 3.123], [9.102, 5.645, 3.148], [9.163, 1.883, 9.247], [8.218, 0.408, 0.715], [5.464, 5.855, 10.366], [9.345, 0.121, 7.207], [2.758, 0.317, 5.368], [10.707, 3.56, 7.999], [7.138, 3.443, 4.108], [10.45, 2.161, 5.723], [3.477, 5.923, 4.534], [8.572, 0.511, 4.347], [6.097, 2.739, 9.57], [3.917, 6.485, 7.489], [6.154, 8.014, 8.044], [1.343, 1.137, 8.078], [9.742, 2.281, 2.553], [8.016, 8.588, 10.108], [2.53, 8.145, 5.792], [3.921, 9.839, 7.369], [10.065, 6.218, 8.757], [1.192, 8.525, 8.292], [8.736, 7.999, 7.589], [7.381, 2.151, 6.852], [2.059, 9.368, 0.606], [4.226, 1.878, 7.357], [3.111, 0.36, 2.499]], "Zn": [[10.67, 7.569, 7.331], [4.958, 6.249, 1.411], [9.232, 6.342, 4.975], [6.794, 4.427, 10.304], [0.163, 5.771, 2.648], [9.34, 9.362, 3.614], [3.949, 9.692, 10.532], [0.857, 3.57, 5.308], [1.361, 10.657, 1.946], [2.646, 4.673, 0.281], [8.711, 3.727, 3.041], [4.96, 10.667, 2.325], [3.679, 9.426, 4.959], [7.765, 0.787, 2.578], [8.768, 9.77, 8.678], [1.875, 1.415, 9.993]]}}, "structure_relaxed_by_dft": {"cubic_cell_side_angstrom": 10.811, "positions_angstrom": {"Ga": [[3.12, 4.468, 3.246], [1.867, 7.67, 1.483], [4.708, 6.15, 5.832], [0.788, 8.884, 10.027], [6.581, 8.217, 3.614], [7.377, 1.725, 8.734], [9.28, 4.74, 7.846], [7.312, 8.112, 6.379], [10.399, 1.643, 7.547], [10.339, 1.233, 4.07], [10.678, 5.755, 10.49], [7.112, 3.762, 5.887], [2.89, 8.127, 7.651], [1.74, 6.729, 4.766], [7.302, 9.551, 0.638], [2.856, 0.552, 7.178], [5.692, 9.799, 7.854], [2.832, 1.429, 3.891], [1.685, 4.104, 8.367], [0.666, 2.913, 1.868], [4.415, 2.149, 9.202], [3.962, 3.291, 6.185], [5.984, 3.271, 2.607], [7.935, 0.508, 6.051], [9.735, 0.891, 10.715], [7.905, 5.909, 1.709], [8.253, 6.925, 9.276], [4.934, 6.879, 8.998]], "O": [[8.346, 8.092, 4.704], [0.162, 6.508, 5.774], [6.126, 7.154, 5.29], [7.694, 9.374, 2.489], [3.04, 6.313, 1.38], [0.388, 7.438, 0.328], [8.599, 4.839, 6.126], [6.521, 6.949, 2.247], [6.706, 9.933, 6.251], [2.911, 3.201, 9.556], [0.019, 10.412, 3.253], [1.551, 5.38, 9.655], [3.76, 2.956, 4.38], [5.069, 9.279, 3.738], [2.296, 3.947, 6.645], [7.302, 4.112, 1.419], [8.781, 6.102, 0.141], [3.597, 0.581, 9.712], [6.8, 10.802, 8.891], [2.45, 3.471, 1.741], [1.158, 2.145, 3.615], [3.638, 8.118, 9.444], [1.294, 4.861, 3.938], [5.485, 9.611, 0.761], [10.349, 10.184, 9.853], [5.977, 1.474, 2.443], [0.601, 1.436, 0.598], [0.015, 4.549, 1.122], [7.643, 5.169, 8.686], [4.773, 4.563, 2.391], [5.414, 4.43, 6.298], [1.051, 7.476, 3.129], [9.083, 5.636, 3.145], [9.157, 1.906, 9.227], [8.184, 0.431, 0.702], [5.413, 5.806, 10.36], [9.334, 0.112, 7.191], [2.739, 0.322, 5.355], [10.711, 3.562, 7.985], [7.124, 3.425, 4.106], [10.42, 2.173, 5.717], [3.478, 5.922, 4.502], [8.561, 0.501, 4.346], [6.089, 2.728, 9.581], [3.887, 6.451, 7.477], [6.148, 7.976, 8.047], [1.337, 1.13, 8.07], [9.718, 2.264, 2.542], [8.022, 8.568, 10.098], [2.512, 8.125, 5.781], [3.915, 9.797, 7.328], [10.049, 6.205, 8.735], [1.175, 8.527, 8.27], [8.726, 7.988, 7.576], [7.361, 2.147, 6.853], [2.055, 9.362, 0.603], [4.239, 1.858, 7.327], [3.11, 0.365, 2.469]], "Zn": [[10.652, 7.554, 7.308], [4.941, 6.275, 1.423], [9.219, 6.327, 4.97], [6.791, 4.411, 10.302], [0.154, 5.771, 2.628], [9.331, 9.351, 3.615], [3.932, 9.675, 10.523], [0.848, 3.582, 5.305], [1.353, 10.651, 1.933], [2.701, 4.673, 0.258], [8.696, 3.717, 3.034], [4.953, 10.638, 2.321], [3.682, 9.418, 4.979], [7.759, 0.788, 2.577], [8.762, 9.753, 8.669], [1.872, 1.42, 9.976]]}}, "run_times": ["r²SCAN response to a field in our DFT code, 4 runs (97 to 102 atoms): 25 to 30 s each on one H100."]}